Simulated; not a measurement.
{"material": "amorphous C₅₈Si₂₆H₁₆ at 2.070 g/cm³", "family": "covalent amorphous films", "design": {"base": "C", "second": "Si", "second_percent": 26, "third": "H", "third_percent": 16, "fourth": null, "fourth_percent": 0, "packing": 79}, "nominal_atomic_percent": {"C": 58.0, "H": 16.0, "Si": 26.0}, "method": "One cell of this glass, which learned potentials quenched from the melt and DFT then relaxed. One cell's values scatter about the glass's. Springs hindered gas molecules from forming while it was hot, and where there is Si they also hinder any O from bonding to C or H. The density is an input. So fast a quench leaves far more dangling bonds than a real film has, and the composition may really crystallise or unmix. VASP then calculated the cells in r²SCAN+rVV10 at one k-point, without spin. A cell counts as relaxed if no force is over 0.15 eV/Å. A learned potential proposes how the ions follow a strain or a field, and directions in which it slides are pinned. That can leave one cell's modulus a fifth too high. The moduli are Voigt's averages, an upper bound. Neighbours are counted within 0.4 Å of the sum of their covalent radii but not across four-membered rings, and their means are over the atoms other than hydrogen. The mean bond length averages each kind of bond's median, and leaves out bonds to hydrogen. The formation energy is from the elements' crystals and molecules, whose runs had their own cutoff and k-meshes, with no correction. The electrons' responses are plain r²SCAN's. The spectrum is of independent electrons on a finer mesh, with the empty bands raised by HSE06's shift. The index is at 633 nm, from ε∞ in a finite field, with that spectrum's dispersion. A defect's absorption can pull a cell's index below √ε∞.", "check_against_measurements": {"summary": "Against measurements on deposited films, at their measured densities, this method's mean error, and its root-mean-square error in a change, were: Young's modulus 15% high and 31% (9 cases, and 4 with no value); index 31% high and 76% (10 cases, and 7 with no value); dielectric constant κ 4% low and 23% (13 cases, and 1 with no value). Over amorphous materials of all sorts, they were 1% high and 2% for 50 bond lengths, and 1% high and 13% for 53 coordination numbers. The index did no better than predicting no change. No formation energy or thermal conductivity was compared.", "properties": {"Young's modulus": {"bar": "missed, with an error in a change of 31%, against a bar of 22% and 143% for predicting no change", "least_change_taken_as_resolved": "37%"}, "dielectric constant κ": {"bar": "missed, with an error in a change of 23%, against a bar of 15% and 40% for predicting no change", "least_change_taken_as_resolved": "27%"}, "mean bond length": {"bar": "missed, with an error in a change of 2.7% among films, against a bar of 2% and 22% for predicting no change", "least_change_taken_as_resolved": "4%"}, "mean coordination number": {"bar": "missed, with an error in a change of 13% (15% among films), against a bar of 10% and 69% for predicting no change", "least_change_taken_as_resolved": "17%"}}, "failed": {"refractive index": "an error in a change of 76%, against a bar of 3.5% and 18% for predicting no change"}}, "atoms_in_the_cell": {"C": 65, "H": 18, "Si": 29}, "density_g_per_cm3": 2.07, "youngs_modulus_gpa": 137.217, "mean_coordination": 3.596, "mean_bond_length_angstrom": 1.756, "formation_energy_ev_per_atom": 0.354, "pressure_gpa": 0.285, "bulk_modulus_gpa": 85.418, "shear_modulus_gpa": 55.677, "failures": [], "structure_from_the_learned_potential": {"cubic_cell_side_angstrom": 10.898, "positions_angstrom": {"C": [[8.183, 1.121, 0.071], [0.331, 0.236, 5.362], [4.533, 10.306, 7.409], [10.716, 9.349, 7.578], [4.52, 8.821, 7.604], [8.503, 0.505, 3.903], [3.118, 3.275, 0.11], [2.695, 9.466, 4.52], [2.996, 0.032, 4.297], [8.653, 10.187, 1.737], [9.695, 7.918, 1.258], [3.686, 5.826, 2.076], [4.829, 2.467, 3.623], [5.381, 3.09, 2.373], [2.039, 4.425, 8.028], [5.211, 10.859, 6.317], [1.82, 2.041, 2.988], [1.02, 10.874, 0.947], [0.298, 6.769, 8.232], [4.854, 4.848, 9.465], [1.797, 10.518, 2.046], [10.251, 6.904, 0.345], [7.508, 5.599, 9.765], [1.876, 2.652, 5.921], [4.98, 2.218, 7.174], [7.893, 0.447, 1.222], [6.024, 2.012, 1.457], [10.335, 4.635, 9.861], [3.957, 0.273, 8.329], [7.38, 2.637, 8.516], [2.35, 9.155, 2.162], [3.428, 10.833, 9.66], [2.386, 0.607, 2.899], [9.996, 4.254, 6.947], [0.597, 8.51, 6.624], [0.89, 1.318, 0.38], [8.973, 10.321, 3.065], [9.174, 9.12, 0.866], [2.502, 8.565, 0.834], [5.025, 10.788, 0.994], [7.391, 1.233, 3.57], [6.836, 5.798, 8.559], [5.462, 1.332, 6.204], [9.059, 0.558, 9.87], [2.078, 5.979, 10.563], [9.693, 3.283, 9.772], [4.028, 1.758, 8.187], [2.857, 8.586, 3.302], [9.937, 8.772, 8.565], [5.167, 1.189, 0.535], [5.541, 4.623, 10.68], [0.547, 4.094, 1.746], [9.732, 7.288, 8.386], [0.939, 1.328, 8.466], [5.621, 5.124, 8.285], [0.971, 7.229, 7.013], [7.1, 3.636, 5.704], [10.037, 3.028, 4.531], [6.975, 4.631, 10.671], [1.459, 8.745, 10.757], [6.818, 0.922, 2.204], [0.688, 9.922, 10.747], [9.274, 1.252, 7.025], [5.675, 10.723, 2.325], [3.492, 5.982, 5.232]], "H": [[5.981, 9.748, 2.698], [3.517, 8.435, 7.8], [2.622, 2.699, 3.392], [6.718, 2.619, 0.884], [6.22, 3.761, 2.639], [5.646, 10.184, 5.585], [4.927, 8.309, 6.732], [9.655, 7.648, 2.313], [5.224, 7.424, 3.775], [5.135, 8.537, 8.46], [9.199, 7.097, 7.447], [4.279, 6.316, 5.919], [9.681, 9.614, 3.499], [7.349, 6.322, 7.754], [3.787, 4.951, 4.976], [7.064, 10.594, 8.124], [2.629, 5.504, 2.205], [3.234, 9.082, 5.382]], "Si": [[9.141, 2.95, 7.951], [2.961, 4.666, 9.636], [1.67, 2.77, 1.152], [7.9, 2.958, 10.295], [6.257, 2.264, 4.743], [1.678, 0.33, 9.776], [4.087, 9.502, 10.858], [0.326, 5.306, 0.486], [10.566, 1.718, 9.921], [7.969, 0.839, 8.284], [1.957, 5.725, 6.291], [0.56, 3.842, 5.717], [6.194, 3.598, 7.351], [3.326, 6.926, 0.6], [9.636, 1.208, 5.187], [9.229, 6.199, 9.853], [0.219, 3.137, 3.124], [9.744, 9.762, 10.131], [0.87, 9.41, 5.07], [1.798, 1.231, 4.947], [0.958, 7.246, 9.927], [0.252, 4.937, 8.277], [8.794, 3.967, 5.537], [4.01, 1.799, 10.16], [10.864, 0.305, 7.234], [4.42, 4.222, 1.229], [4.333, 0.778, 3.321], [2.218, 2.575, 7.645], [3.831, 6.94, 3.591]]}}, "structure_relaxed_by_dft": {"cubic_cell_side_angstrom": 10.898, "positions_angstrom": {"C": [[8.178, 1.129, 0.085], [0.282, 0.154, 5.35], [4.533, 10.293, 7.384], [10.747, 9.327, 7.558], [4.552, 8.806, 7.581], [8.479, 0.517, 3.894], [3.129, 3.305, 0.072], [2.662, 9.423, 4.553], [2.998, 0.002, 4.401], [8.592, 10.168, 1.74], [9.656, 7.908, 1.246], [3.722, 5.83, 2.06], [4.823, 2.486, 3.669], [5.358, 3.079, 2.368], [2.036, 4.431, 8.009], [5.227, 10.866, 6.301], [1.874, 2.089, 2.895], [1.02, 10.896, 0.999], [0.278, 6.8, 8.223], [4.877, 4.854, 9.463], [1.813, 10.548, 2.091], [10.297, 6.942, 0.317], [7.506, 5.633, 9.805], [1.918, 2.628, 5.891], [4.984, 2.215, 7.174], [7.861, 0.45, 1.225], [6.001, 2.016, 1.462], [10.347, 4.647, 9.879], [3.956, 0.26, 8.311], [7.368, 2.646, 8.524], [2.382, 9.18, 2.188], [3.414, 10.811, 9.638], [2.412, 0.652, 2.949], [10.01, 4.261, 6.96], [0.569, 8.497, 6.555], [0.924, 1.335, 0.342], [8.906, 10.291, 3.076], [9.132, 9.114, 0.86], [2.436, 8.545, 0.897], [4.974, 10.789, 1.002], [7.392, 1.282, 3.547], [6.826, 5.855, 8.596], [5.49, 1.338, 6.201], [9.064, 0.575, 9.874], [2.103, 6.009, 10.539], [9.705, 3.289, 9.775], [4.066, 1.733, 8.187], [2.928, 8.612, 3.317], [9.977, 8.782, 8.571], [5.137, 1.176, 0.518], [5.571, 4.616, 10.678], [0.58, 4.127, 1.753], [9.722, 7.292, 8.366], [0.939, 1.319, 8.449], [5.663, 5.114, 8.291], [0.991, 7.242, 7.0], [7.134, 3.645, 5.712], [10.083, 3.043, 4.549], [7.001, 4.622, 10.672], [1.452, 8.769, 10.798], [6.784, 0.928, 2.203], [0.683, 9.94, 10.8], [9.268, 1.236, 7.03], [5.621, 10.727, 2.344], [3.485, 5.981, 5.212]], "H": [[5.945, 9.747, 2.705], [3.553, 8.4, 7.78], [2.622, 2.753, 3.384], [6.711, 2.61, 0.895], [6.191, 3.782, 2.609], [5.662, 10.185, 5.568], [4.954, 8.31, 6.692], [9.575, 7.592, 2.289], [5.299, 7.369, 3.787], [5.191, 8.522, 8.428], [9.184, 7.131, 7.422], [4.264, 6.308, 5.918], [9.609, 9.573, 3.508], [7.342, 6.393, 7.803], [3.782, 4.949, 4.94], [7.023, 10.6, 8.194], [2.666, 5.486, 2.198], [3.177, 9.037, 5.438]], "Si": [[9.139, 2.94, 7.923], [2.967, 4.674, 9.616], [1.7, 2.784, 1.126], [7.925, 2.95, 10.312], [6.285, 2.285, 4.743], [1.672, 0.348, 9.8], [4.104, 9.472, 10.848], [0.357, 5.332, 0.488], [10.578, 1.721, 9.894], [7.974, 0.83, 8.294], [1.945, 5.731, 6.273], [0.561, 3.805, 5.738], [6.217, 3.599, 7.33], [3.292, 6.953, 0.644], [9.638, 1.196, 5.182], [9.248, 6.204, 9.845], [0.234, 3.091, 3.089], [9.763, 9.778, 10.151], [0.712, 9.239, 4.849], [1.776, 1.09, 5.119], [0.954, 7.283, 9.906], [0.253, 4.953, 8.284], [8.828, 4.025, 5.528], [3.991, 1.797, 10.15], [10.877, 0.281, 7.21], [4.419, 4.217, 1.223], [4.308, 0.776, 3.402], [2.183, 2.572, 7.629], [3.876, 6.959, 3.595]]}}, "run_times": ["melt and quenches on learned NEPs in LAMMPS, and an anneal on PET-MAD-S 1.6, 6 runs (112 to 114 atoms): 3,100 to 5,291 s each on 4 vCPUs (AMD EPYC, Intel Xeon).", "r²SCAN+rVV10 relaxation in VASP, 4 runs (112 to 114 atoms): 335 to 1,965 s each on 16 vCPUs (AMD EPYC, Intel Xeon).", "r²SCAN response to a field in VASP, with no result: 54 s on 16 vCPUs (Intel Xeon).", "r²SCAN+rVV10 elastic constants in VASP, 4 runs (112 to 114 atoms): 547 to 832 s each on 16 vCPUs (AMD EPYC, Intel Xeon).", "HSE06 levels in VASP, 2 runs (112 to 114 atoms): 45 to 98 s each on 16 vCPUs (AMD EPYC, Intel Xeon).", "r²SCAN optical spectrum in VASP, 2 runs (112 to 114 atoms): 375 to 956 s each on 16 vCPUs (AMD EPYC, Intel Xeon).", "r²SCAN response to a field in VASP (114 atoms): 1,527 s on 16 vCPUs (Intel Xeon).", "r²SCAN+rVV10 force constants in VASP (114 atoms): 697 s on 16 vCPUs (AMD EPYC)."]}